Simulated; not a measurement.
{"molecule": "Ti(NH2)3", "what": "How triamidotitanium ionises, takes up an electron and breaks into ions, in the gas", "formula": "H6N3Ti", "ligands": {"NH2": "amido"}, "about": "Each species is calculated as one molecule in vacuum, in its lowest form found. Molecules are chosen to fill series, and some have never been made.", "series": ["The ions of M(NH2)3, in the gas", "The ions of Ti(NH2)2X, in the gas", "The ions of TiX3, in the gas", "The ions of TiF₃₋ₙ(NH2)ₙ, in the gas", "The ions of TiCl₃₋ₙ(NH2)ₙ, in the gas", "The ions of Ti(NH2)ₙ, in the gas", "The ions of Ti(NH2)₃₋ₙ(NMe2)ₙ, in the gas", "Ions by the loss of NH2 from M(NH2)3, in the gas", "Ions by the loss of NH2 from Ti(NH2)2X, in the gas", "Ions by the loss of X from Ti(NH2)2X, in the gas", "Ions by the loss of X from TiX3, in the gas", "Ions by the loss of NH2 from TiCl₃₋ₙ(NH2)ₙ, in the gas", "Ions by the loss of NH2 from Ti(NH2)ₙ, in the gas", "Ions by the loss of NH2 from Ti(NH2)₃₋ₙ(NMe2)ₙ, in the gas"], "method": {"program": "PySCF 2.15.1, with density fitting. Our own code converges most of its orbitals, by direct minimisation, moves the atoms, and does some of its sums in a faster order.", "structures": "Relaxed in ωB97X-D3(BJ) and def2-TZVP (def2-SVP on C and H past 12 atoms), with core potentials beyond Kr, and with diffuse s and p functions for an anion. Differences of its forces gave the harmonic vibrations. Hirshfeld's charges and spins rest on spherical, spin-restricted Hartree–Fock atoms in their ground configurations, with fractional fillings.", "search": "A neutral's shapes, conformers and spins were searched with the learned potential OrbMol-v2, and then with DFT. Each ion was relaxed in its likely spins, first in def2-SVP, from the neutral's structure, from forms that the potential proposed and, with up to 8 atoms, from stretched and bent ones. It's the lowest form that any start reached, even if its bonds changed. Other isomers weren't searched for, and may lie lower.", "energies": "Differences of single points on those structures, with all electrons and scalar relativity (X2C), in x2c-TZVPPall with diffuse s, p and d functions (on H, x2c-TZVPall with a diffuse s). Each electronic state is the lowest found in ωB97X-D3(BJ), and the other methods start from it. Open shells are unrestricted, and so is a singlet where that was found to lower it. The main method is ωB97M-V, whose VV10 term is added after convergence, and B2GP-PLYP is a double hybrid. Each species has the spin that is lowest in ωB97M-V, unless all three other functionals put another lower. PBE0, and r²SCAN more so, tend to spread a hole or an extra electron too widely, which makes such ions too stable. An anion counts only if it holds its electron, in ωB97M-V and at its own structure, since the energy of one that doesn't depends on the basis.", "CCSD(T)": "On BHandHLYP's determinant of the same state, in x2c-QZVPPall with diffuse s to f functions (on H, x2c-TZVPPall with diffuse s and p). The empty orbitals are cut to the natural ones with fillings over about 10⁻⁴, and MP2 adds the rest. The valence is correlated, with the outer core of groups 1 to 12 and the filled d shell of groups 13 and 14. It isn't extrapolated to a complete basis.", "shared_terms": "Every method's value includes the same spin–orbit shift, from two-component X2C with Boettger's screening, in a split-valence basis, with 30% exact and 70% non-collinear Slater exchange, whose spin part is scaled where a transition metal's spin would otherwise change. In tests that scaling itself lowered a state by up to 0.14 eV (2% of an ionisation energy), and which states had it isn't recorded. The shift can also miss much of a degenerate level's lowering, which matters most in small radicals of heavy metals. Adiabatic values and thresholds are for 0 K, with the same unscaled zero-point energies. Vertical ones have none. An affinity is positive where the anion lies below the neutral.", "neutrals_whose_search_was_refined_in_PBE0-D3(BJ)_in_dft": ["Ti(NH2)3", "NH2"]}, "checks_against_measurements": ["On 24 measured vertical ionisation energies of transition metals' compounds (d⁰ and d¹⁰ halides and oxides, metallocenes and two carbonyls), ωB97M-V is off by a mean of 0.22 eV (2.3%), which passes the limit of 5% that was set beforehand, as do its trends. It had no case like this one, so this counts as unchecked.", "On 23 measured adiabatic ionisation energies of transition metals' compounds (small oxides, carbonyls, Cp compounds and three monofluorides), ωB97M-V is off by a mean of 0.22 eV (2.9%), which passes the limit of 5% that was set beforehand, as do its trends. It had no case like this one, so this counts as unchecked.", "On 36 measured adiabatic electron affinities of transition metals' compounds (mostly oxides and carbonyls, with only two halides), ωB97M-V is off by a mean of 0.20 eV (9.8%), which passes the limit of 12% that was set beforehand, as do its trends. It had no case like this one, so this counts as unchecked.", "On 14 measured vertical detachment energies (two thirds of them of metal halides' closed-shell anions), ωB97M-V is off by a mean of 0.13 eV (2.7%), but that is too few to judge. It gave no value for 1 more. Its mean signed error is -2.0%, and its largest is 0.22 eV. Its differences between related molecules are 17% off, and 5 of the 5 that are clearly not zero have the right sign. The other methods' mean errors are PBE0-D3(BJ) 11.1% on 14, r²SCAN-D4 15.0% on 14, B2GP-PLYP-D3(BJ) 5.4% on 14, CCSD(T) 1.2% on 14.", "On 16 measured thresholds of dissociative ionisation (of halomethanes, three hydrides and three carbonyls), ωB97M-V is off by a mean of 0.25 eV (2.1%), which passes the limit of 3% that was set beforehand, as do its trends. It had no case like this one, so this counts as unchecked.", "Vertical affinities and the other thresholds have no check of their own."], "check_of_the_search": "120 of these molecules, of up to 25 atoms, were drawn at random and calculated again from other starts, with twice the search. Of 63 main-group ones, 59 kept their ionisation energies and adiabatic affinity within 0.05 eV (about 0.5% of an ionisation energy), and in 1 a value changed by over 0.2 eV or only one search found the ion. Of 57 with a transition metal, 54 kept their ionisation energies and adiabatic affinity within 0.05 eV (about 0.5% of an ionisation energy), and in none a value changed by over 0.2 eV or only one search found the ion.", "check_in_a_second_code": "Psi4 1.11 repeated ωB97M-V's single points for 56 small molecules drawn at random, from its own first guess and with no search for the electronic state. Of 99 adiabatic ionisation energies and affinities, 88 agree within 0.02 eV (about 0.2% of an ionisation energy, or 1% of an affinity), and 9 differ by over 0.1 eV. In 8 of those Psi4's total energies are the higher, as they would be if it stopped in a higher state. The median difference is 0.3 meV. ", "doubts": ["Some of these results are doubtful; see the notes after them."], "ionisation": {"vertical_ionisation_energy": {"eV": {"ωB97M-V": 6.68, "PBE0-D3(BJ)": 6.55, "r²SCAN-D4": 6.3, "B2GP-PLYP-D3(BJ)": 6.35, "CCSD(T)": 6.48}, "agreement": "They agree on its sign, and span 0.38 eV (6% of ωB97M-V's).", "of_which_eV": {"spin–orbit": 0.0}}, "adiabatic_ionisation_energy": {"eV": {"ωB97M-V": 6.49, "PBE0-D3(BJ)": 6.37, "r²SCAN-D4": 6.19, "B2GP-PLYP-D3(BJ)": 6.26, "CCSD(T)": 6.39}, "agreement": "They agree on its sign, and span 0.30 eV (5% of ωB97M-V's).", "of_which_eV": {"zero-point": 0.09, "spin–orbit": 0.0}}, "the_ion's_relaxation_from_the_neutral's_structure_in_ωB97M-V_eV": -0.28, "the_orbital_that_is_emptied_in_ωB97M-V": {"percent_on": {"Ti 3d": 78, "Ti 4s": 16, "beyond the free atoms' filled and partly filled shells": 4}, "rms_radius_Å": 1.2, "without_that_electron_it_is_a": "singlet"}}, "attachment": {"adiabatic_electron_affinity": {"eV": {"ωB97M-V": -0.14, "PBE0-D3(BJ)": -0.21, "r²SCAN-D4": -0.15, "B2GP-PLYP-D3(BJ)": -0.22, "CCSD(T)": -0.06}, "agreement": "They agree on its sign, and span 0.16 eV (114% of ωB97M-V's).", "of_which_eV": {"zero-point": 0.07, "spin–orbit": 0.0}}, "anion's_vertical_detachment_energy": {"eV": {"ωB97M-V": 0.18, "PBE0-D3(BJ)": 0.14, "r²SCAN-D4": 0.22, "B2GP-PLYP-D3(BJ)": 0.09, "CCSD(T)": 0.27}, "agreement": "They agree on its sign, and span 0.18 eV (100% of ωB97M-V's).", "of_which_eV": {"spin–orbit": 0.0}}, "the_extra_electron's_orbital_in_the_relaxed_anion_in_ωB97M-V": {"percent_on": {"Ti 3d": 69, "Ti 4s": 24}, "rms_radius_Å": 1.8, "note": "One of the two states is a broken-symmetry singlet, which can make this orbital too local.", "without_that_electron_it_is_a": "doublet"}, "notes": ["At the neutral's structure, Ti(NH2)3⁻ isn't bound in these calculations, so no vertical affinity is given.", "In ωB97M-V the anion lies above the neutral and a free electron, so it's at best metastable."]}, "breaking": {"a_threshold_is": "The least energy that an electron has to bring, for two parts at rest in their lowest forms. An ion can appear later than that, since no barrier or rate of breaking is calculated, and attachment happens only at the molecule's resonances, which aren't calculated either. A negative threshold means that the step gives out energy. To break a bond into neutrals or an ion pair, an electron usually has to excite the molecule first, which can take several eV more than the energy given. Only the breaks that are listed were calculated, and another, such as one within a ligand or the loss of H2 or HX, may need less.", "breaks": [{"parts": [{"species": "Ti(NH2)2", "name": "diamidotitanium", "spins": {"Ti(NH2)2": "triplet", "Ti(NH2)2⁺": "doublet", "Ti(NH2)2⁻": "doublet"}, "in_ωB97M-V_eV": {"adiabatic ionisation energy": 6.32, "adiabatic electron affinity": 0.42}}, {"species": "NH2", "name": "amino radical", "spins": {"NH2": "doublet", "NH2⁺": "triplet", "NH2⁻": "singlet"}, "in_ωB97M-V_eV": {"adiabatic ionisation energy": 11.11, "adiabatic electron affinity": 0.67}}], "thresholds": [{"bond dissociation energy at 0 K": "Ti(NH2)3 → Ti(NH2)2 + NH2", "eV": {"ωB97M-V": 4.07, "PBE0-D3(BJ)": 3.99, "r²SCAN-D4": 4.01, "B2GP-PLYP-D3(BJ)": 4.09, "CCSD(T)": 4.25}, "agreement": "They agree on its sign, and span 0.26 eV (6% of ωB97M-V's).", "of_which_eV": {"zero-point": -0.15, "spin–orbit": 0.0}}, {"dissociative ionisation": "e⁻ + Ti(NH2)3 → Ti(NH2)2⁺ + NH2 + 2 e⁻", "eV": {"ωB97M-V": 10.39, "PBE0-D3(BJ)": 10.33, "r²SCAN-D4": 10.37, "B2GP-PLYP-D3(BJ)": 10.43, "CCSD(T)": 10.64}, "agreement": "They agree on its sign, and span 0.31 eV (3% of ωB97M-V's).", "of_which_eV": {"zero-point": -0.1, "spin–orbit": 0.0}, "dissociation_energy_of_Ti(NH2)3⁺_into_these_in_ωB97M-V_eV": 3.91}, {"dissociative ionisation": "e⁻ + Ti(NH2)3 → Ti(NH2)2 + NH2⁺ + 2 e⁻", "eV": {"ωB97M-V": 15.18, "PBE0-D3(BJ)": 15.08, "r²SCAN-D4": 15.09, "B2GP-PLYP-D3(BJ)": 15.17, "CCSD(T)": 15.38}, "agreement": "They agree on its sign, and span 0.30 eV (2% of ωB97M-V's).", "of_which_eV": {"zero-point": -0.21, "spin–orbit": 0.0}, "dissociation_energy_of_Ti(NH2)3⁺_into_these_in_ωB97M-V_eV": 8.69}, {"dissociative attachment": "e⁻ + Ti(NH2)3 → Ti(NH2)2⁻ + NH2", "eV": {"ωB97M-V": 3.65, "PBE0-D3(BJ)": 3.66, "r²SCAN-D4": 3.74, "B2GP-PLYP-D3(BJ)": 3.79, "CCSD(T)": 3.72}, "agreement": "They agree on its sign, and span 0.14 eV (4% of ωB97M-V's).", "of_which_eV": {"zero-point": -0.19, "spin–orbit": 0.0}, "dissociation_energy_of_Ti(NH2)3⁻_into_these_in_ωB97M-V_eV": 3.51}, {"dissociative attachment": "e⁻ + Ti(NH2)3 → Ti(NH2)2 + NH2⁻", "eV": {"ωB97M-V": 3.4, "PBE0-D3(BJ)": 3.45, "r²SCAN-D4": 3.48, "B2GP-PLYP-D3(BJ)": 3.44, "CCSD(T)": 3.53}, "agreement": "They agree on its sign, and span 0.13 eV (4% of ωB97M-V's).", "of_which_eV": {"zero-point": -0.16, "spin–orbit": 0.0}, "dissociation_energy_of_Ti(NH2)3⁻_into_these_in_ωB97M-V_eV": 3.26}, {"ion pair": "e⁻ + Ti(NH2)3 → Ti(NH2)2⁺ + NH2⁻ + e⁻", "eV": {"ωB97M-V": 9.72, "PBE0-D3(BJ)": 9.79, "r²SCAN-D4": 9.84, "B2GP-PLYP-D3(BJ)": 9.78, "CCSD(T)": 9.92}, "agreement": "They agree on its sign, and span 0.20 eV (2% of ωB97M-V's).", "of_which_eV": {"zero-point": -0.11, "spin–orbit": 0.0}}]}], "notes": ["In ωB97M-V the lowest dissociative ionisation here is e⁻ + Ti(NH2)3 → Ti(NH2)2⁺ + NH2 + 2 e⁻, at 10.39 eV. It's the lowest in the other methods too.", "In ωB97M-V the lowest dissociative attachment here is e⁻ + Ti(NH2)3 → Ti(NH2)2 + NH2⁻, at 3.40 eV. It's the lowest in the other methods too."]}, "structures": [{"species": "Ti(NH2)3", "spin": "doublet", "⟨S²⟩_in_ωB97M-V": 0.75, "in_ωB97X-D3(BJ)": {"parts": [{"part": "Ti", "count": 1, "Hirshfeld_charge_e": 0.52, "Hirshfeld_spin": 0.99}, {"part": "NH2", "count": 3, "distances_Å": {"Ti–N": 1.915}, "Hirshfeld_charge_e": -0.17, "Hirshfeld_spin": 0.0}], "angles_degrees": {"N–Ti–N": [120]}, "zero_point_energy_eV": 1.973, "atoms_Å": "Ti 0.000 0.000 0.000; N -1.195 -0.688 1.329; H -1.156 -0.491 2.321; H -1.975 -1.310 1.160; N -0.234 -0.481 -1.839; H 0.343 -0.172 -2.611; H -0.956 -1.088 -2.206; N 1.428 1.170 0.510; H 1.633 1.480 1.451; H 2.108 1.583 -0.115"}}, {"species": "Ti(NH2)3⁺", "spin": "singlet", "spins_relaxed": ["singlet", "triplet"], "starts_relaxed": {"by the learned potential": 32, "by DFT": 3}, "in_ωB97X-D3(BJ)": {"parts": [{"part": "Ti", "count": 1, "Hirshfeld_charge_e": 0.91}, {"part": "NH2", "count": 3, "distances_Å": {"Ti–N": 1.831}, "Hirshfeld_charge_e": 0.03}], "angles_degrees": {"N–Ti–N": [120]}, "zero_point_energy_eV": 2.06, "atoms_Å": "Ti 0.000 0.000 0.000; N -1.492 0.736 0.766; H -2.043 1.493 0.371; H -1.899 0.448 1.653; N 0.594 0.613 -1.621; H 0.166 1.363 -2.157; H 1.401 0.255 -2.124; N 0.869 -1.381 0.831; H 0.601 -1.793 1.721; H 1.692 -1.857 0.472"}}, {"species": "Ti(NH2)3⁻", "spin": "singlet", "⟨S²⟩_in_ωB97M-V": 0.34, "spins_relaxed": ["singlet", "triplet"], "electronic_energies_of_other_low_spins_over_this_one_eV": {"triplet": {"ωB97M-V": 0.01, "PBE0-D3(BJ)": -0.1, "r²SCAN-D4": 0.06, "B2GP-PLYP-D3(BJ)": -0.08}}, "starts_relaxed": {"by the learned potential": 56, "by DFT": 4}, "in_ωB97X-D3(BJ)": {"parts": [{"part": "Ti", "count": 1, "Hirshfeld_charge_e": 0.04, "Hirshfeld_spin": 0.0}, {"part": "NH2", "count": 2, "distances_Å": {"Ti–N": 1.994}, "Hirshfeld_charge_e": -0.36, "Hirshfeld_spin": 0.0}, {"part": "NH2", "count": 1, "distances_Å": {"Ti–N": 1.988}, "Hirshfeld_charge_e": -0.33, "Hirshfeld_spin": 0.0}], "angles_degrees": {"N–Ti–N": [118, 124]}, "zero_point_energy_eV": 1.901, "atoms_Å": "Ti 0.000 0.000 0.000; N -1.424 -0.386 1.342; H -2.302 0.114 1.411; H -1.521 -1.265 1.836; N -0.053 -0.596 -1.903; H -0.593 -0.143 -2.630; H 0.196 -1.524 -2.223; N 1.578 1.050 0.601; H 1.724 1.413 1.533; H 2.369 1.308 0.026"}}], "notes_on_the_results": {"doubts": ["The methods disagree on the spin of Ti(NH2)3⁻: the triplet is lower in PBE0-D3(BJ) and B2GP-PLYP-D3(BJ), by up to 0.10 eV. The relaxed Ti(NH2)3⁻ is taken as the singlet in every method.", "In ωB97M-V, Ti(NH2)3⁻ is a mixture of spins (⟨S²⟩ is 0.34, against 0.00 for a pure singlet), and no energy is corrected for that.", "In the reference determinant of CCSD(T), Ti(NH2)2⁻ is a mixture of spins (⟨S²⟩ is 1.18, against 0.75 for a pure doublet), which makes CCSD(T) and B2GP-PLYP-D3(BJ) less sure.", "Ti(NH2)3⁻ holds its electron so weakly that more diffuse functions might bind it markedly more."]}, "run_times": ["ωB97X-D3(BJ) relaxations of a neutral species, with its vibrations, and its single points in four functionals and with spin–orbit coupling, and its ions at that structure, its Hartree–Fock orbitals and its dipole in small fields, in PySCF, 3 runs (3 to 10 atoms): 36 to 827 s each on 4 vCPUs (AMD EPYC).", "CCSD(T) in a quadruple-zeta basis, in PySCF, 5 runs (10 atoms): 95 to 1,303 s each on 16 vCPUs (AMD EPYC).", "search over the ions' shapes, conformers and spins, with the learned potential OrbMol-v2, 3 runs (3 to 10 atoms): 16 to 69 s each on 4 vCPUs (AMD EPYC).", "ωB97X-D3(BJ) relaxations of a cation, with its vibrations, and its single points in four functionals and with spin–orbit coupling, in PySCF, 3 runs (3 to 10 atoms): 22 to 601 s each on 4 vCPUs (AMD EPYC).", "ωB97X-D3(BJ) relaxations of an anion, with its vibrations, and its single points in four functionals and with spin–orbit coupling, in PySCF, 3 runs (3 to 10 atoms): 26 to 1,428 s each on 4 vCPUs (AMD EPYC).", "search over shapes, conformers and spins, with the learned potential OrbMol-v2 (7 atoms): 27 s on 4 vCPUs (Intel Xeon).", "CCSD(T) in a quadruple-zeta basis, in PySCF, 3 runs (7 atoms): 166 to 970 s each on 8 vCPUs (AMD EPYC).", "CCSD(T) in a quadruple-zeta basis, in PySCF, 3 runs (3 atoms): 9 to 10 s each on 4 vCPUs (AMD EPYC).", "a repeat of two charges' ωB97M-V single points, for the orbital between them, in PySCF (10 atoms): 167 s on 4 vCPUs (Intel Xeon)."]}